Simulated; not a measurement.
{"formula": "BaAu2GeSe4", "space_group": "I222", "property": "Bader charges", "method": {"name": "r²SCAN+rVV10, with Bader's analysis of the density", "program": "our DFT code", "known_error": "In our tests on over 100 crystals, our DFT code's and VASP's mean charges of an element differed by 0.01 e in the median, and by about 0.3 e at most, in perchlorates, where our DFT code's match a calculation with all the electrons."}, "notes": ["A Bader charge is not an oxidation state: in a salt it's usually smaller, and in an alloy it also counts how the atoms share the space.", "Our own script averages the atoms' charges, and gives any maximum of the density on a bond between two like atoms of a non-metal or metalloid to those atoms.", "The values leave out spin–orbit coupling."], "caution": "The crystal's structure or ground state is in some doubt; see the notes after the results.", "values": {"mean_charges_e": {"Ba": 1.53, "Au": -0.04, "Ge": 1.01, "Se": -0.61}, "mean_basin_volumes_Å3": {"Ba": 28.7, "Au": 27.1, "Ge": 15.3, "Se": 30.4}}, "structure": {"cell": {"a": 6.685, "b": 7.936, "c": 8.295}, "sites": [["Ba", "2a", 0, 0, 0], ["Au", "4j", 0, 0.5, 0.1761], ["Ge", "2c", 0, 0, 0.5], ["Se", "8k", 0.2, 0.1769, 0.6668]], "relaxed_in": "r²SCAN+rVV10", "starting_structure": "a calculated one, made by putting other elements into a structure from the Materials Project or the Crystallography Open Database and relaxing it with the learned potential PET-OMat"}, "ground_state": {"method": "r²SCAN+rVV10", "program": "our DFT code", "energy_above_hull_meV_per_atom": 12, "magnetic_order": "none"}, "notes_on_the_results": {"notes": ["The remaining notes are on the crystal's structure and ground state.", "At its size, the gap in r²SCAN+rVV10 is typically 20 to 40% too narrow, by our tests, and can be under half the real one."]}, "run_times": {"this_property": ["Our DFT code, r²SCAN+rVV10 single point with Bader charges (8 atoms, 192 k-points): 28 s on 4 vCPUs (AMD EPYC)."]}}